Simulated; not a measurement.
{"formula": "ScAu2", "space_group": "I4/mmm", "property": "plasma frequency and Fermi velocity", "method": {"name": "r²SCAN", "program": "The DFT code and BoltzTraP2 26.3.1", "known_error": "In our tests on 28 metals, its plasma frequencies missed the measured ones by 13% in the median and were mostly too high, most of all in the magnets Fe and FeSn, at 1.7 and 2.6 times the measured."}, "notes": ["BoltzTraP2 interpolated the bands from 338 irreducible k-points. The sums over the Fermi surface are at 300 K, without spin–orbit coupling. The plasma frequency is Drude's, unscreened. All electrons are taken to have one mean free path λ, which isn't calculated. Correlations that make electrons heavier are left out."], "structure": {"cell": {"a": 3.542, "c": 8.757}, "sites": [["Sc", "2a", 0, 0, 0], ["Au", "4e", 0, 0, 0.3368]], "relaxed_in": "r²SCAN", "starting_structure": "a calculated one from the Materials Project"}, "values": {"plasma_frequency_eV": 4.61, "rms_fermi_velocity_1e5_m_per_s": 6.7, "resistivity_times_mean_free_path_1e-16_ohm_m2": 16.2, "lowest_plasma_frequency_eV": 4.19, "highest_plasma_frequency_eV": 4.81, "resistivity_times_mean_free_path_along_best_axis_1e-16_ohm_m2": 15.8, "resistivity_times_mean_free_path_along_worst_axis_1e-16_ohm_m2": 17.2}, "ground_state": {"method": "r²SCAN", "program": "dft", "energy_above_hull_meV_per_atom": 0, "magnetic_order": "none"}, "notes_on_the_results": {"notes": ["The plasma frequency is 4.81 eV in the ab plane and 4.19 along c, with a root mean square of 4.61.", "The resistivity times λ is 15.8 × 10⁻¹⁶ Ω m² in the ab plane and 17.2 along c, with a harmonic mean of 16.2."]}, "run_times": {"this_property": ["r²SCAN single point with band energies, 3 runs (3 atoms, 864 k-points): from 3 s (bands at 153 k-points) to 5 s (bands at 320 k-points) on 4 vCPUs (AMD EPYC), summing to 13 s.", "BoltzTraP2, band interpolation and Boltzmann transport, 2 runs (3 atoms, 2 bands): 10 s (153 irreducible k-points) and 11 s (338 irreducible k-points) on 4 vCPUs (Intel Xeon).", "Together these used 2.3 vCPU-minutes."]}}